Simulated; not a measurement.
{"formula": "Ba2ScNpO6", "space_group": "Fm-3m", "property": "Mössbauer parameters", "of": {"nucleus": "237Np"}, "method": {"name": "r²SCAN", "program": "dft", "known_error": "In our tests its isomer shifts missed 6 measured ones by 6 mm/s on average, of a range of 92."}, "notes": ["The parameters are for atoms at rest. They are calculated with harder PAW data than usual. Velocities are for the γ ray of 59.54 keV. They are calculated without the U, on the structure and in the magnetic order that r²SCAN+U gave. The coupling is eQVzz, for the ground level's tabulated quadrupole moment Q of +3886 mb (Stone, IAEA, INDC(NDS)-0833, 2021).", "The isomer shift is against NpAl₂, from the density at the nucleus by a straight line that is fitted to the measured shifts of 6 sites. So few sites, of which only one is in a metal, make the known error itself unsure. The one of Np(VI) was missed by 16 mm/s when it was left out of the fit. We haven't compared this nucleus's calculated couplings with measured ones.", "Spin–orbit coupling is left out, which can move the gradients at and beside Np. In our tests it moved some heavy elements' by next to nothing, and Bi's in Bi₂Se₃ by over half.", "The gradients are those of the magnetic state, whose order, uneven filling of the orbitals or slight distortion can give a site a gradient or an asymmetry that the structure's symmetry forbids.", "The remaining notes are on the crystal's structure and ground state.", "The ground state's moments on neptunium are the spins alone, without the orbital moments that spin–orbit coupling brings. The real moments on neptunium, and their order, may be quite different, or they may vanish.", "With spin–orbit coupling a gap in r²SCAN+U is usually too narrow, so it needn't be nearer the real one than the gap without.", "r²SCAN+U can choose the wrong magnetic order, or give one to a crystal that really has none."], "caution": "The crystal's structure or ground state is in some doubt; see the notes after the results.", "structure": {"cell": {"a": 8.491}, "sites": [["Ba", "8c", 0.25, 0.25, 0.25], ["Sc", "4a", 0, 0, 0], ["Np", "4b", 0.5, 0.5, 0.5], ["O", "24e", 0.2483, 0, 0]], "relaxed_in": "r²SCAN+U (U = 1 eV on Np)", "starting_structure": "a guess, made by putting other elements into another crystal's structure, and relaxing or resizing it with learned potentials"}, "values": {"sites": {"Np": {"isomer_shift_mm_per_s": -40, "quadrupole_coupling_mm_per_s": null}}}, "ground_state": {"method": "r²SCAN+U", "program": "dft", "energy_above_hull_meV_per_atom": 0, "magnetic_order": "antiferromagnetic"}, "notes_on_the_results": {"notes": ["At Np the calculation gives a quadrupole coupling eQVzz of +16.79 mm/s, from Vzz = +8.58 along ⟨111⟩ and η = 0, with Vzz in 10²¹ V/m².", "No quadrupole coupling is given as a value, since the f shell may be partly filled, and this calculation can't be relied on for which of its orbitals are filled.", "No hyperfine field is given, since at Np it usually comes mostly from the 5f electrons' orbital moment, which needs spin–orbit coupling.", "The structure's symmetry would allow no gradient at Np, but the ordered orbitals break that symmetry.", "The remaining notes are on the crystal's structure and ground state.", "An order of the f orbitals strains the crystal by up to 0.4% and shifts atoms by up to 0.01 Å, which is averaged out in the structure that is given.", "The electrons with a U may settle in several states, and this is the lowest that a search found in this cell."]}, "run_times": {"this_property": ["r²SCAN single point (20 atoms, 32 k-points, spin-polarised): 43 s on 4 vCPUs (Intel Xeon).", "r²SCAN single point (20 atoms, 196 k-points, spin-polarised): 23 s on 16 vCPUs (Intel Xeon).", "r²SCAN single point with electric field gradients (20 atoms, 196 k-points, spin-polarised, 800 eV cutoff): 2.4 min on 16 vCPUs (Intel Xeon).", "Together these used 47 vCPU-minutes."]}}